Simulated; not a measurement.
{"formula": "CrPdAs", "space_group": "P-62m", "property": "optical response and colour of a metal", "method": {"name": "r²SCAN", "program": "dft", "known_error": "In our tests on 21 metals, its reflectance near 633 nm missed the measured one by 4 percentage points in the median, but by 19 to 28 in copper, TiN and AuAl₂, and in an earlier test by 38 in VN."}, "notes": ["The spectrum is that of independent particles, without local fields or spin–orbit coupling. The free electrons' damping isn't calculated, but taken as 0.1 eV. The transitions between bands are smeared by 0.1 eV, and their lifetimes, which would smooth peaks and dips, are left out.", "A reflectance is a flat surface's at normal incidence, and the colour is that of its mirror reflection in daylight. They and ε are means over polarisations. The film is free-standing and has that mean ε, and the sunlight is AM1.5G. The sphere is far smaller than the wavelength, and a value for a range is a mean over photon energy.", "These are the figures of the magnetic order that is given, and can change much with that order. The plasma energy and colour can be far off if the moments are false.", "The lowest plasmon is taken as the first energy at which ε₁ rises through zero with an ε₂ under 2, or under 5 if that zero is sharp. The strongest peak of energy loss can lie far higher. Over 8 eV ε₁ often grazes zero, so the plasmon can be many eV wide, and another zero could have counted. Its energy hasn't been tested against measurement.", "The remaining notes are on the crystal's structure and ground state.", "r²SCAN puts the magnetic metals Cr, Fe and Co too low in energy beside many of their compounds, so one that has been made can seem unstable, most of all where that element is among its competing phases.", "r²SCAN can give a metal moments that are too large, or that the real one lacks, and can choose the wrong order.", "r²SCAN's large moments on Cr made several metals' volumes over 5% too large in our tests."], "values": {"unscreened_plasma_energy_of_free_electrons_eV": 2.49, "least_unscreened_plasma_energy_over_polarisations_eV": 2.17, "polarisation_of_plasmon_and_onset": "along c", "lowest_plasmon_eV": 16.49, "interband_onset_eV": null, "reflectance_percent": {"450 nm": 52, "550 nm": 50, "633 nm": 50, "650 nm": 50}, "permittivity_at_633_nm": {"ε1": 6.7, "ε2": 20}, "interband_ε2": {"0.5 eV": 15, "0.75 eV": 14, "1 eV": 21, "1.25 eV": 24, "1.5 eV": 24, "2 eV": 20, "3 eV": 12, "5 eV": 7.0}, "colour_CIELAB": {"L*": 76, "a*": -2, "b*": -1, "C*": 2}, "sunlight_absorbed_by_an_opaque_piece_percent": 49, "daylight_through_a_10_nm_film_percent": 22, "width_of_hyperbolic_range_eV": 0.0, "absorption_of_a_small_sphere_in_water_um2_per_um3": {"400 to 700 nm": 13, "700 to 1350 nm": 4.0}, "mean_interband_ε2_from_800_to_2500_nm": 20}, "structure": {"cell": {"a": 6.629, "c": 3.684}, "sites": [["Cr", "3f", 0.2707, 0, 0], ["Pd", "3g", 0.6146, 0, 0.5], ["As", "1b", 0, 0, 0.5], ["As", "2c", "1/3", "2/3", 0]], "relaxed_in": "r²SCAN", "starting_structure": "a calculated one from the Open Quantum Materials Database"}, "ground_state": {"method": "r²SCAN", "program": "dft", "energy_above_hull_meV_per_atom": 63, "magnetic_order": "ferromagnetic"}, "notes_on_the_results": {"notes": ["The free electrons' plasma energy is 2.49 eV (2.2 across c and 3.0 along c). The plasmon is given for light polarised along c, where the crystal conducts best. That polarisation's ε₁ first rises through zero at 0.67 eV, but with an ε₂ of 22 that is too damped to count as a plasmon. The lowest zero that is sharp, or has little loss, is the plasmon at 16.49 eV.", "Up to 8 eV, the mean ε₂ of the transitions between bands has local peaks of 24 at 1.4 eV and 8.8 at 5.5 eV. For light polarised along c, the ε₂ of the transitions between bands is already over 1 at 0.3 eV, the lowest energy that is looked at, so no onset is given. A clear window, in which it stays under 1 just above the plasmon, is looked for only where the plasmon lies under 5 eV.", "At 633 nm, depending on the polarisation, it reflects 53% across c and 43% along c, a contrast of 9 points by the unrounded values.", "The absorption of a small sphere of it in water has no strong, clear peak between 0.5 and 5 eV, but rises to 51 μm² per μm³ by 5 eV. The sphere's plasmon needs ε₁ near −3.5 and a small ε₂.", "From 6.45 eV to 8 eV, the highest that is looked at, ε₁ is negative for one polarisation and positive for another, and that is the widest of several such stretches. But to count as hyperbolic it has to be larger in size than ε₂ in both, and no such range is 0.05 eV wide. Within that stretch it comes nearest at 7.41 eV, where ε is −0.65 + 5.1i across c and 0.62 + 4.9i along c.", "The remaining notes are on the crystal's structure and ground state.", "Another structure of this formula, one from the Materials Project in space group P-62m too but with its atoms arranged differently, lies 62 meV per atom below the crystal."]}, "run_times": {"this_property": ["r²SCAN single point with independent-particle optics (9 atoms, 896 k-points, 150 bands, k·p interpolation between the k-points, spin-polarised): 3.5 min on 4 vCPUs (AMD EPYC)."]}}